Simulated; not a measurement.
{"about": "The threshold displacement energy is the least kinetic energy that one atom of a crystal has to be given for a defect to be left behind. It decides which ions and electrons damage the crystal in plasma etching, ion implantation and electron microscopy, and it depends strongly on the direction of the kick.", "case": "N, bonded to 3 B, in BN (hexagonal BN structure), kicked in one direction (about 3° off [−1 0 1 0], 3° from pointing at a bonded neighbour)", "series": ["Displacing N, bonded to 3 B, in BN (hexagonal BN structure), as the kick's direction (indexed in hexagonal axes) changes", "Displacing an atom X, bonded to 3 A, in crystals AX of the hexagonal BN structure, with the kick's direction fixed (about 3° off [−1 0 1 0], 3° from pointing at a bonded neighbour), as the crystal changes"], "method": "Born–Oppenheimer molecular dynamics in r²SCAN, in VASP (plane waves to 400 eV, the PAW files B_GW, N_GW_new, the Γ point alone, no spin, and Gaussian smearing of 0.1 eV), in a cell of 192 atoms at the lattice constants of r²SCAN+rVV10. One atom of the relaxed crystal is given the kick, and our own velocity Verlet integrator moves the atoms on VASP's forces. Friction on the half of the atoms that lie farthest from the kick stands in for the rest of the crystal. A trajectory ends once every atom is back on a site of its own element, though not necessarily its first one, or once the damage has stopped changing. What is left is then relaxed, and counts as damage if an atom is still out of place and the cell lies over 0.5 eV above the perfect one. The kick is raised in strides of 20%, or more while no atom gets far, and the first stride that leaves damage is halved. Where an atom first went over 1.8 bonds and came back, at under two thirds of the threshold, the kicks 9.5% on either side are tried too. This is the bulk crystal, in which the next layer stops an atom that would leave a monolayer.", "limits": "The nuclei are classical and start at rest, with no thermal or zero-point motion, which would blur the threshold. The electrons stay in their lowest state without spin, so excited states and doping play no part. The cell as a whole is neutral, though a vacancy and an interstitial in it can take opposite charges. Damage counts as lasting if it's still there at the end, however small the barrier to its healing, so much of it may not survive at room temperature. A stronger kick doesn't always leave more damage, and a narrow window of damage can be missed between the kicks that were tried, or below them.", "tests_of_the_method": "The cell's size, the friction and the rules for ending a trajectory were tested without DFT, on 180 thresholds in eight classical models of Si, diamond, SiC, GaN, CdTe, quartz and MgO, against longer runs in cells of about 4,000 atoms with no friction, and with the damage relaxed in both. Of the thresholds for any damage, 60% were the same and 86% within 20%, but 8% differed by over a factor of 1.5, and those for a vacancy and an interstitial did about as well. In the same models a search in steps of 9.5% found a lower window of damage in a tenth of the cases, a median 30% lower. The PAW files' errors at short range are from two free atoms' energy in r²SCAN, in VASP at 400 eV, less that with all electrons, in PySCF. Of 24 relaxed vacancy–interstitial pairs that were drawn at random (in Al2O3, AlN, GaAs, Ge, MgO, Si3N4, SiC, SiGe, SiO2), and run for 0.5 ps at about 250 K, 24 lasted. ", "lab_check": "In crystals of this sort these thresholds haven't been checked against measurements. In oxides, the same method's least thresholds for O came out 60% and 72% under two measured ones.", "crystal_in_r²SCAN": {"name": "BN (hexagonal BN structure)", "axes_in_which_directions_are_indexed_Å": {"a": [2.498, 0.0, 0.0], "b": [-1.249, 2.164, 0.0], "c": [0.0, 0.0, 6.498]}, "volume_per_atom_Å³": 8.78, "masses_Da": {"B": 10.81, "N": 14.01}, "shortest_distance_between_the_supercell's_images_Å": 13.0, "the_struck_atom's_bonds_Å": {"B": [1.44, 1.44, 1.44]}, "note": "The cell, and so its axes and volume, are r²SCAN+rVV10's.", "the_struck_atom's_Bader_charge": -2.21, "mean_Bader_charges": {"B": 2.21, "N": -2.22}}, "direction": {"name": "about 3° off [−1 0 1 0], 3° from pointing at a bonded neighbour", "unit_vector": [-0.862, -0.504, 0.052], "atoms_near_its_line": [{"element": "B", "ahead_Å": 1.44, "aside_Å": 0.08}, {"element": "N", "ahead_Å": 2.15, "aside_Å": 1.27}, {"element": "N", "ahead_Å": 2.17, "aside_Å": 1.24}, {"element": "B", "ahead_Å": 3.59, "aside_Å": 1.28}, {"element": "B", "ahead_Å": 3.61, "aside_Å": 1.24}, {"element": "N", "ahead_Å": 4.32, "aside_Å": 0.23}]}, "threshold_displacement_energy_in_r²SCAN": {"for_any_lasting_damage": {"eV": 84.8, "between_eV": [81.0, 88.7]}, "for_a_vacancy_and_an_interstitial": {"eV": 84.8, "between_eV": [81.0, 88.7]}, "about": "Each is the middle of the two kicks that it lies between. The second needs an empty site: one that is left over when as many sites as possible are each given an atom of their own, within 0.8 of their shortest bond, or 0.65 for an atom of another element that has a nearer site. The second is usually sought up to three times the first, or 153 eV. The first also counts switched bonds and swapped atoms, if they cost over 0.5 eV. Either counts damage among any of the crystal's elements, and not only the struck one."}, "kicks_tried_in_r²SCAN": [{"kick_eV": 11.9, "outcome": "no damage: the crystal healed", "farthest_move_of_the_struck_atom_Å": 0.51, "most_kinetic_energy_of_another_atom_eV": 5.7, "fs": 49, "steps": 34, "drift_in_energy_as_percent_of_the_kick": 0.3}, {"kick_eV": 17.2, "outcome": "no damage: the crystal healed", "farthest_move_of_the_struck_atom_Å": 0.59, "most_kinetic_energy_of_another_atom_eV": 9.2, "fs": 65, "steps": 45, "drift_in_energy_as_percent_of_the_kick": -0.2}, {"kick_eV": 20.6, "outcome": "no damage: the crystal healed", "farthest_move_of_the_struck_atom_Å": 0.62, "most_kinetic_energy_of_another_atom_eV": 11.7, "fs": 53, "steps": 40, "drift_in_energy_as_percent_of_the_kick": -0.4}, {"kick_eV": 24.8, "outcome": "no damage: the crystal healed", "farthest_move_of_the_struck_atom_Å": 0.66, "most_kinetic_energy_of_another_atom_eV": 14.6, "fs": 50, "steps": 42, "drift_in_energy_as_percent_of_the_kick": -0.4}, {"kick_eV": 29.7, "outcome": "no damage: the crystal healed", "farthest_move_of_the_struck_atom_Å": 0.7, "most_kinetic_energy_of_another_atom_eV": 18.5, "fs": 67, "steps": 55, "drift_in_energy_as_percent_of_the_kick": 0.0}, {"kick_eV": 35.7, "outcome": "no damage: the crystal healed", "farthest_move_of_the_struck_atom_Å": 0.81, "most_kinetic_energy_of_another_atom_eV": 23.0, "fs": 73, "steps": 59, "drift_in_energy_as_percent_of_the_kick": -0.5}, {"kick_eV": 42.8, "outcome": "no damage: the crystal healed", "farthest_move_of_the_struck_atom_Å": 1.03, "most_kinetic_energy_of_another_atom_eV": 28.8, "fs": 82, "steps": 68, "drift_in_energy_as_percent_of_the_kick": -0.2}, {"kick_eV": 51.4, "outcome": "no damage: the crystal healed", "farthest_move_of_the_struck_atom_Å": 1.3, "most_kinetic_energy_of_another_atom_eV": 35.8, "fs": 109, "steps": 88, "drift_in_energy_as_percent_of_the_kick": -0.5}, {"kick_eV": 61.6, "outcome": "no damage: the crystal healed", "farthest_move_of_the_struck_atom_Å": 1.39, "most_kinetic_energy_of_another_atom_eV": 44.4, "fs": 182, "steps": 137, "drift_in_energy_as_percent_of_the_kick": -0.5}, {"kick_eV": 74.0, "outcome": "no damage: the crystal healed", "farthest_move_of_the_struck_atom_Å": 1.45, "most_kinetic_energy_of_another_atom_eV": 54.9, "fs": 146, "steps": 126, "drift_in_energy_as_percent_of_the_kick": -0.7}, {"kick_eV": 81.0, "outcome": "no damage: the crystal healed", "farthest_move_of_the_struck_atom_Å": 1.53, "most_kinetic_energy_of_another_atom_eV": 61.0, "fs": 218, "steps": 185, "drift_in_energy_as_percent_of_the_kick": -0.4}, {"kick_eV": 88.7, "outcome": "damage (empty sites: 1 N; atoms between sites or sharing one: 2 N)", "farthest_move_of_the_struck_atom_Å": 1.6, "most_kinetic_energy_of_another_atom_eV": 67.6, "stored_energy_eV": 10.98, "fs": 386, "steps": 255, "drift_in_energy_as_percent_of_the_kick": -0.7}], "course_of_the_weakest_damaging_kick_in_r²SCAN": {"kick_eV": 88.7, "columns": ["fs", "the struck atom's distance from its site, Å", "its kinetic energy, eV", "the cell's potential energy, eV"], "rows": [[2.27, 0.73, 42.82, 38.32], [3.75, 0.94, 2.99, 24.68], [5.07, 0.98, 1.13, 19.09], [7.7, 0.98, 1.43, 28.15], [11.78, 0.89, 2.93, 33.33], [17.43, 0.71, 5.46, 37.9], [25.74, 0.83, 3.99, 51.74], [38.83, 1.45, 0.68, 59.58], [58.23, 1.52, 0.67, 53.04], [86.62, 0.87, 1.04, 42.24], [129.82, 0.31, 0.32, 37.45], [194.93, 0.36, 0.34, 28.86], [291.76, 0.04, 0.26, 22.97]], "highest_potential_energy": {"eV": 59.92, "as_percent_of_the_kick": 68, "fs": 41.1, "the_struck_atom's_distance_from_its_site_Å": 1.51}, "most_kinetic_energy_of_another_atom": {"element": "B", "eV": 67.57, "fs": 4.7}, "closest_approaches_Å": {"B–B": 1.33, "B–N": 0.75, "N–N": 1.15}, "error_of_the_PAW_files_for_two_free_atoms_that_close_as_percent_of_the_kick": {"B–B": 0.0, "B–N": 1.1, "N–N": 0.2}}, "what_it_leaves_in_r²SCAN": {"kick_eV": 88.7, "the_struck_atom_ends": "on its own site, 0.0 Å from its start", "empty_sites": [{"element": "N", "from_the_struck_atom's_site_Å": 4.33}], "atoms_out_of_place": 2, "those_atoms": [{"atom": "another N (number 95)", "moved_Å": 2.86, "nearest_site": "N", "from_that_site_Å": 0.8, "from_the_nearest_empty_site_or_its_periodic_image_Å": 6.23, "shares_that_site_with_number": 94, "neighbours_Å": [["B", 1.58], ["B", 1.58], ["B", 1.58], ["N", 1.59]]}, {"atom": "another N (number 94)", "moved_Å": 0.79, "nearest_site": "N", "from_that_site_Å": 0.79, "from_the_nearest_empty_site_or_its_periodic_image_Å": 6.23, "shares_that_site_with_number": 95, "neighbours_Å": [["B", 1.58], ["B", 1.58], ["B", 1.58], ["N", 1.59]]}], "atoms_that_took_a_like_atom's_site": 1, "stored_energy_eV": 10.98, "stored_as_percent_of_the_kick": 12}, "energies_by_method": {"about": "Single points in VASP, without spin, on the r²SCAN structures from the kick of 88.7 eV, each less the perfect cell's energy in the same method. They show how far the methods agree on the energies behind the threshold, and aren't thresholds themselves.", "potential_energy_of_its_highest_frame": {"r²SCAN": {"eV": 59.92}, "PBEsol": {"eV": 57.27, "percent_over_r²SCAN": -4.4}, "RPBE": {"eV": 57.86, "percent_over_r²SCAN": -3.4}, "HSE06": {"eV": 61.34, "percent_over_r²SCAN": 2.4}, "with_other_settings": {"r²SCAN on four k-points": {"eV": 59.95, "percent_over_r²SCAN": 0.1}}, "the_methods_agree_on_its_sign": true}, "energy_stored_in_the_relaxed_damage": {"r²SCAN": {"eV": 10.98}, "PBEsol": {"eV": 10.24, "percent_over_r²SCAN": -6.7}, "RPBE": {"eV": 10.3, "percent_over_r²SCAN": -6.2}, "HSE06": {"eV": 11.18, "percent_over_r²SCAN": 1.8}, "with_other_settings": {"r²SCAN on four k-points": {"eV": 11.01, "percent_over_r²SCAN": 0.2}}, "the_methods_agree_on_its_sign": true}, "spin": "In r²SCAN, a start from parallel moments on the atoms around the damage finds no lower state with spin."}, "projectiles_from_r²SCAN's_threshold_for_any_damage": {"about": "The least energy with which each could hand a free atom of this element 84.8 eV, in one head-on collision. These aren't a real ion's thresholds: it loses energy on its way in and pushes on several atoms at once, but in a compound can hand on more by way of another element's atom.", "ions_eV": {"H": 339.0, "He": 123.0, "B": 86.2, "F": 86.8, "Ar": 110.0, "As": 160.0, "Xe": 243.0}, "electron_keV": 391.0}, "structures": {"about": "Lengths are in Å, positions are Cartesian, and atoms are counted from 0.", "primitive_cell": {"symbols": ["B", "B", "N", "N"], "cell": [[2.4985, 0.0, 0.0], [-1.2492, 2.1637, 0.0], [0.0, 0.0, 6.4979]], "positions": [[0.0, 1.4425, 1.6245], [1.2492, 0.7212, 4.8734], [0.0, 1.4425, 4.8734], [1.2492, 0.7212, 1.6245]]}, "struck_atom_of_the_primitive_cell": 2, "supercell_in_primitive_vectors": [[0, 0, 2], [5, 4, 1], [-1, 4, 1]], "struck_atom_of_the_supercell": {"number": 2, "starts_at": [0.0, 1.442, 4.873]}, "supercell_after_the_kick_of_88.7_eV": {"symbols": ["B", "B", "N", "N", "B", "B", "N", "N", "B", "B", "N", "N", "B", "B", "N", "N", "B", "B", "N", "N", "B", "B", "N", "N", "B", "B", "N", "N", "B", "B", "N", "N", "B", "B", "N", "N", "B", "B", "N", "N", "B", "B", "N", "N", "B", "B", "N", "N", "B", "B", "N", "N", "B", "B", "N", "N", "B", "B", "N", "N", "B", "B", "N", "N", "B", "B", "N", "N", "B", "B", "N", "N", "B", "B", "N", "N", "B", "B", "N", "N", "B", "B", "N", "N", "B", "B", "N", "N", "B", "B", "N", "N", "B", "B", "N", "N", "B", "B", "N", "N", "B", "B", "N", "N", "B", "B", "N", "N", "B", "B", "N", "N", "B", "B", "N", "N", "B", "B", "N", "N", "B", "B", "N", "N", "B", "B", "N", "N", "B", "B", "N", "N", "B", "B", "N", "N", "B", "B", "N", "N", "B", "B", "N", "N", "B", "B", "N", "N", "B", "B", "N", "N", "B", "B", "N", "N", "B", "B", "N", "N", "B", "B", "N", "N", "B", "B", "N", "N", "B", "B", "N", "N", "B", "B", "N", "N", "B", "B", "N", "N", "B", "B", "N", "N", "B", "B", "N", "N", "B", "B", "N", "N"], "cell": [[0.0, 0.0, 12.9958], [7.4954, 8.6549, 6.4979], [-7.4954, 8.6549, 6.4979]], "positions": [[0.0, 1.44, 1.63], [1.24, 0.74, 4.88], [-0.01, 1.46, 4.88], [1.25, 0.72, 1.63], [0.0, 1.44, 8.12], [1.25, 0.76, 11.38], [0.0, 1.48, 11.38], [1.25, 0.72, 8.12], [-1.25, 3.61, 8.13], [0.0, 2.92, 11.38], [-1.25, 3.64, 11.38], [0.0, 2.88, 8.13], [-1.25, 3.61, 14.61], [0.0, 2.91, 17.87], [-1.26, 3.62, 17.87], [0.0, 2.88, 14.61], [-2.5, 5.77, 8.14], [-1.25, 5.08, 11.37], [-2.5, 5.8, 11.37], [-1.25, 5.05, 8.16], [-2.5, 5.77, 14.59], [-1.24, 5.09, 17.87], [-2.5, 5.8, 17.87], [-1.25, 5.05, 14.58], [-3.75, 7.93, 8.14], [-2.5, 7.24, 11.37], [-3.75, 7.96, 11.37], [-2.5, 7.21, 8.16], [-3.75, 7.93, 14.6], [-2.48, 7.25, 17.87], [-3.75, 7.97, 17.87], [-2.5, 7.21, 14.57], [-5.0, 10.1, 8.12], [-3.75, 9.4, 11.37], [-5.0, 10.12, 11.38], [-3.75, 9.37, 8.14], [-5.0, 10.1, 14.62], [-3.75, 9.41, 17.87], [-5.0, 10.14, 17.87], [-3.75, 9.37, 14.6], [1.25, 3.61, 8.15], [2.49, 2.92, 11.37], [1.25, 3.66, 11.37], [2.5, 2.88, 8.14], [1.25, 3.61, 14.59], [2.49, 2.91, 17.87], [1.24, 3.62, 17.87], [2.5, 2.88, 14.6], [0.0, 5.77, 8.18], [1.25, 5.09, 11.37], [0.01, 5.81, 11.37], [1.25, 5.05, 8.18], [0.0, 5.77, 14.55], [1.24, 5.07, 17.87], [0.0, 5.79, 17.87], [1.25, 5.05, 14.55], [-1.25, 7.93, 8.18], [0.01, 7.24, 11.37], [-1.24, 7.96, 11.37], [0.0, 7.21, 8.24], [-1.25, 7.93, 14.55], [0.06, 7.28, 17.87], [-1.25, 7.98, 17.87], [0.0, 7.21, 14.5], [-2.5, 10.09, 8.14], [-1.25, 9.41, 11.37], [-2.5, 10.12, 11.37], [-1.25, 9.37, 8.17], [-2.5, 10.09, 14.59], [-1.26, 9.41, 17.87], [-2.51, 10.14, 17.87], [-1.25, 9.37, 14.56], [-3.75, 12.26, 14.64], [-2.5, 11.57, 17.87], [-3.76, 12.3, 17.87], [-2.5, 11.54, 14.61], [-3.75, 12.26, 21.09], [-2.51, 11.57, 24.37], [-3.75, 12.29, 24.37], [-2.5, 11.54, 21.12], [2.5, 5.77, 8.19], [3.74, 5.07, 11.37], [2.52, 5.84, 11.37], [3.75, 5.05, 8.17], [2.5, 5.77, 14.54], [3.73, 5.09, 17.87], [2.48, 5.79, 17.87], [3.75, 5.05, 14.56], [1.25, 7.93, 8.22], [2.5, 7.25, 11.37], [1.29, 7.97, 11.37], [2.5, 7.21, 8.25], [1.25, 7.93, 14.51], [2.43, 7.28, 17.87], [1.24, 7.96, 18.66], [1.24, 7.96, 17.07], [0.0, 10.09, 8.18], [1.24, 9.41, 11.36], [0.0, 10.13, 11.37], [1.25, 9.38, 8.24], [0.0, 10.09, 14.55], [1.24, 9.33, 17.87], [-0.02, 10.13, 17.87], [1.25, 9.38, 14.49], [-1.25, 12.26, 14.6], [-0.01, 11.55, 17.87], [-1.26, 12.3, 17.87], [0.0, 11.54, 14.57], [-1.25, 12.26, 21.12], [0.0, 11.57, 24.36], [-1.25, 12.29, 24.36], [0.0, 11.54, 21.15], [-2.5, 14.42, 14.65], [-1.26, 13.74, 17.87], [-2.53, 14.49, 17.87], [-1.25, 13.7, 14.63], [-2.5, 14.42, 21.08], [-1.26, 13.74, 24.37], [-2.5, 14.46, 24.37], [-1.25, 13.7, 21.1], [3.75, 7.93, 8.19], [4.99, 7.24, 11.37], [2.5, 7.21, 14.48], [5.0, 7.21, 8.17], [3.75, 7.93, 14.54], [4.98, 7.25, 17.87], [3.74, 7.97, 17.87], [5.0, 7.21, 14.56], [2.5, 10.09, 8.19], [3.74, 9.4, 11.37], [2.51, 10.09, 11.36], [3.75, 9.37, 8.19], [2.5, 10.09, 14.54], [3.75, 9.41, 17.87], [2.5, 10.12, 17.87], [3.75, 9.37, 14.54], [1.25, 12.26, 14.58], [2.49, 11.55, 17.87], [1.24, 12.29, 17.87], [2.5, 11.54, 14.56], [1.25, 12.26, 21.15], [2.51, 11.57, 24.36], [1.26, 12.28, 24.36], [2.5, 11.54, 21.16], [0.0, 14.42, 14.62], [1.24, 13.72, 17.87], [-0.01, 14.45, 17.87], [1.25, 13.7, 14.6], [0.0, 14.42, 21.11], [1.25, 13.73, 24.36], [0.0, 14.45, 24.37], [1.25, 13.7, 21.13], [-1.25, 16.59, 14.64], [-0.01, 15.89, 17.87], [-1.29, 16.62, 17.87], [0.0, 15.87, 14.63], [-1.25, 16.59, 21.09], [0.0, 15.9, 24.37], [-1.25, 16.62, 24.37], [0.0, 15.87, 21.1], [5.0, 10.1, 8.15], [6.25, 9.41, 11.37], [4.98, 10.09, 11.37], [6.25, 9.37, 8.15], [5.0, 10.1, 14.58], [6.25, 9.41, 17.88], [5.0, 10.13, 17.88], [6.25, 9.37, 14.59], [3.75, 12.26, 14.59], [5.0, 11.57, 17.87], [3.74, 12.29, 17.87], [5.0, 11.54, 14.59], [3.75, 12.26, 21.13], [4.99, 11.57, 24.37], [3.75, 12.28, 24.36], [5.0, 11.54, 21.13], [2.5, 14.42, 14.61], [3.74, 13.73, 17.87], [2.49, 14.45, 17.87], [3.75, 13.7, 14.62], [2.5, 14.42, 21.12], [3.75, 13.74, 24.36], [2.5, 14.45, 24.37], [3.75, 13.7, 21.11], [1.25, 16.59, 14.63], [2.49, 15.89, 17.87], [1.23, 16.61, 17.87], [2.5, 15.86, 14.63], [1.25, 16.59, 21.11], [2.5, 15.9, 24.37], [1.25, 16.62, 24.37], [2.5, 15.87, 21.11]]}}, "run_times": ["r²SCAN+rVV10 relaxation of the crystal's own cell in VASP (4 atoms): 203 s on 16 vCPUs (Intel Xeon).", "r²SCAN relaxation in VASP (192 atoms): 272 s on 32 vCPUs (Intel Xeon).", "a leg of a r²SCAN trajectory in VASP, 19 runs (192 atoms): 489 to 3,676 s each on 32 vCPUs (AMD EPYC, Intel Xeon).", "r²SCAN relaxation after a trajectory, in VASP (192 atoms): 1,394 s on 32 vCPUs (AMD EPYC).", "single points in VASP (r²SCAN, PBEsol, RPBE), 3 runs (192 atoms): 132 to 340 s each on 32 vCPUs (AMD EPYC).", "single point in VASP (r²SCAN), 4 runs (192 atoms): 158 to 964 s each on 32 vCPUs (AMD EPYC, Intel Xeon).", "single points in VASP (r²SCAN, HSE06), 3 runs (192 atoms): 625 to 1,576 s each on 32 vCPUs (AMD EPYC).", "r²SCAN single point in VASP, with Bader's charges by critic2 (192 atoms): 228 s on 32 vCPUs (AMD EPYC)."]}